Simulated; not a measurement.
{"formula": "GaSe", "space_group": "C2/m", "property": "orbital make-up of the electronic states", "method": {"name": "r²SCAN+rVV10, with Löwdin's projections of the states", "program": "our DFT code", "known_error": "In our tests on 61 crystals, our DFT code and VASP agreed within 0.05 eV on a centre and 1 point on a share nine times in ten, but another choice of orbitals often changes a share by 10 to 60% of itself, and typically moves a centre by 0.1 eV, or by 0.3 for an early metal's d and 0.7 for a metal's p."}, "notes": ["Our DFT code projects the states on free atoms' orbitals, made orthogonal by Löwdin's method, and our own script averages over energy, so counts and shares are approximate.", "A shell's centre is the mean energy of the middle 80% of its filled states, over all its element's atoms, and its marks are the means around their 10% and 90% points. Its count includes its share of the bonds, so a formally empty shell has one too.", "Energies are from the valence-band top, and states are counted down to −17 eV. A shell may have gaps between its marks, so its centre is a mean and needn't be a level. Weight in a distant band can pull a mark far out, and the centre too.", "The shares of the highest filled and the lowest empty state are means over any states that are degenerate with them. Those within 0.3 eV can differ, since a flatter band nearby can outweigh that state.", "The rest of the states lies in shells that aren't named, such as most elements' outer s, or in no orbital, as between the atoms.", "These states are calculated without spin–orbit coupling, which would split Se 4p.", "The remaining notes are on the crystal's structure and ground state.", "The gap in r²SCAN+rVV10 is typically 20 to 30% too narrow, by our tests."], "structure": {"cell": {"a": 16.601, "b": 3.757, "c": 9.818, "beta": 104.74}, "sites": [["Ga", "4i", 0.0665, 0, 0.0876], ["Ga", "4i", 0.2539, 0, 0.699], ["Ga", "4i", 0.3623, 0, 0.5754], ["Se", "4i", 0.0441, 0, 0.3296], ["Se", "4i", 0.3438, 0, 0.3202], ["Se", "4i", 0.3423, 0, 0.9418]], "relaxed_in": "r²SCAN+rVV10", "starting_structure": "a calculated one from the Alexandria database"}, "values": {"filled_shells": {"Ga 4s": {"electrons_per_atom": 1.1, "centre_eV": -6.43, "lower_mark_eV": -11.6, "upper_mark_eV": -2.4}, "Ga 4p": {"electrons_per_atom": 1.8, "centre_eV": null, "lower_mark_eV": null, "upper_mark_eV": -1.0}, "Se 4p": {"electrons_per_atom": 4.4, "centre_eV": -2.94, "lower_mark_eV": -6.1, "upper_mark_eV": -1.1}}, "shares_within_0.3_eV_of_the_valence_band_top_percent": {"Se 4p": 66, "Ga 4p": 24, "Ga 4s": 7, "the rest": 4}, "shares_within_0.3_eV_of_the_conduction_band_bottom_percent": {"Ga 4p": 29, "Ga 4s": 28, "Se 4p": 20, "the rest": 23}, "shares_of_the_highest_filled_state_percent": {"Se 4p": 67, "Ga 4p": 25, "Ga 4s": 4, "the rest": 3}, "shares_of_the_lowest_empty_state_percent": {"Ga 4s": 30, "Ga 4p": 29, "Se 4p": 15, "the rest": 26}}, "ground_state": {"method": "r²SCAN+rVV10", "program": "our DFT code", "energy_above_hull_meV_per_atom": 17, "magnetic_order": "none"}, "notes_on_the_results": {"notes": ["Part of Ga 4p lies far down, among the s bands, which pull its lower mark down to −13.2 eV, and can pull its centre too, which comes out at −4.63 eV, so neither is given as a value.", "The remaining notes are on the crystal's structure and ground state.", "The crystal lies 17 meV per atom above another structure of this formula, a measured one (COD 2105478) in space group P-6m2."]}, "run_times": {"this_property": ["Our DFT code, r²SCAN+rVV10 single point with density of states (12 atoms, 147 k-points, 1,350-point k-mesh for the density of states): 60 s on 16 vCPUs (AMD EPYC)."]}}